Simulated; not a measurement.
{"formula": "Sr2Ag(AsO4)2", "space_group": "C2/m", "property": "Bader charges", "method": {"name": "r²SCAN, with Bader's analysis of the density", "program": "our DFT code", "known_error": "In our tests on over 100 crystals, our DFT code's and VASP's mean charges of an element differed by 0.01 e in the median, and by about 0.3 e at most, in perchlorates, where our DFT code's match a calculation with all the electrons."}, "notes": ["Sites are numbered by element in the order of the structure's list, and are given only where an element's atoms differ by 0.05 e or more.", "A Bader charge is not an oxidation state: in a salt it's usually smaller, and in an alloy it also counts how the atoms share the space.", "Our own script averages the atoms' charges, and gives any maximum of the density on a bond between two like atoms of a non-metal or metalloid to those atoms.", "The remaining notes are on the crystal's structure and ground state.", "r²SCAN can choose the wrong magnetic order, or give one to a crystal that really has none."], "caution": "The crystal's structure or ground state is in some doubt; see the notes after the results.", "values": {"mean_charges_e": {"Ag": 1.05, "Sr": 1.69, "As": 2.76, "O": -1.25}, "charges_of_unlike_sites_e": {"O1": -1.28, "O2": -1.29, "O3": -1.21}, "mean_basin_volumes_Å3": {"Ag": 20.2, "Sr": 17.6, "As": 7.8, "O": 16.3}}, "structure": {"cell": {"a": 12.043, "b": 5.409, "c": 6.699, "beta": 108.06}, "sites": [["Ag", "2a", 0, 0, 0], ["Sr", "4i", 0.3319, 0, 0.2792], ["As", "4i", 0.3494, 0, 0.7798], ["O", "4i", 0.216, 0, 0.6024], ["O", "4i", 0.4536, 0, 0.6644], ["O", "8j", 0.142, 0.2522, 0.0565]], "relaxed_in": "r²SCAN", "starting_structure": "a calculated one, made by putting other elements into a structure from the Materials Project or the Crystallography Open Database and relaxing it with the learned potential PET-OMat"}, "ground_state": {"method": "r²SCAN", "program": "our DFT code", "energy_above_hull_meV_per_atom": 21, "magnetic_order": "antiferromagnetic"}, "notes_on_the_results": {"notes": ["The basins leave out 3% of the cell, where the density is under 0.001 electrons per bohr³.", "The remaining notes are on the crystal's structure and ground state.", "Without a U, the gap in r²SCAN of a compound with moments on an open d shell can be several times too narrow."]}, "run_times": {"this_property": ["Our DFT code, r²SCAN single point with Bader charges (26 atoms, 112 k-points, spin-polarised): 69 s on 16 vCPUs (AMD EPYC)."]}}